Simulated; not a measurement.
{"material": "amorphous Ca₀.₇Nb₀.₃O₁.₄₅ on InGaP₂", "family": "amorphous insulators on silicon, germanium and other cubic channels", "design": {"channel": "InGaP2", "host": "Ca", "guest": "Nb", "share": 0.3, "nitrogen": 0}, "what": "one periodic stack of amorphous Ca₀.₇Nb₀.₃O₁.₄₅ and InGaP₂(001), with two interfaces", "formula": "Ca38Ga24In24Nb16O90P40", "method": "A stack is periodic, with two abrupt interfaces on InGaP₂(001), and has no native oxide, interlayer, hydrogen or fixed charge. Both of the channel's faces end in Ga and In. The insulator has just enough extra anions to take the electrons of the faces' cut bonds. The channel is an unstrained, ordered cell of eight atoms, and not a random alloy. The insulator was melted and quenched between the faces by the learned potential PET-MAD, with every mass set to 25 u, under restraints that keep the channel whole, its back bonds free of anions, the anions apart and the film unpolarised. Then r²SCAN relaxed it for up to about eight steps at one k-point, with the channel's inner planes held, and lined up the two sides by the potentials at their atoms. The insulator's edges are medians over 6 cells of the glass alone, which PET-MAD quenched and r²SCAN relaxed. They are from PBE0 with 1/ε∞ of exact exchange, in one snapshot of PET-MAD's zero-point and 300 K vibrations. The channel's edges are HSE06's at r²SCAN's lattice, with the valence edge raised as spin–orbit coupling raises r²SCAN's. The code is our DFT code, but for the channel's lattice and spin–orbit shift and the glass's ε∞, which are VASP's.", "check_against_measurements": {"summary": "This method failed its check, against internal photoemission from one group on 12 channels and photoemission from seven groups on silicon. Between channels, a change in the insulator's conduction edge over the channel's valence edge was 0.68 eV off (root mean square), where 0.5 was allowed and predicting no change gives 0.70. A change of insulator was 0.69 eV off for electrons, against 0.64, and 0.87 for holes, against 0.92. Without silica, both were about twice as far off as predicting no change. Against internal photoemission, the conduction edges of insulators other than silica lay 0.5 eV too low on silicon, on average, and 0.5 eV too high on germanium. Barriers for holes were 0.7 eV too high on average, and Al₂O₃'s and HfO₂'s on silicon 0.9 to 2.3 eV too high. Nine of the alloy channels weren't compared, SiGe among them. The channel's gap, which the barrier for electrons subtracts, is unchecked, as are the density, the permittivity and the bonds.", "properties": {}}, "caveats": ["The potential feels no long-range field, and it sets where the ions near the interface end up, and so the interface's dipole. Melting eight pairs again in r²SCAN moved their mean barriers by up to 0.7 eV, and the standard errors leave that out.", "A stack has a gap if r²SCAN gives it over 0.3 eV at its one k-point. The others are averaged in, and the mean is unsound if they are the majority.", "By our own rule, a cell is partly crystallised if its cations' strongest Bragg peak is over half a perfect crystal's. Glassy ones have 0.15 to 0.4 of it, and some lie between.", "The hybrid's gaps of these glasses can miss those of real films by about 2 eV either way. Silica's is 9.9 eV against a measured 8.9 (Afanas'ev and Stesmans, 2000)."], "this_stack": {"electron_barrier_ev": 1.42, "hole_barrier_ev": 2.744, "r2scan_gap_at_one_k_point_ev": 1.836}, "mean_of_all_stacks": {"electron_barrier_ev": 1.477, "hole_barrier_ev": 2.686, "percent_with_a_gap": 100.0}, "partly_crystallised": false, "strongest_bragg_peak_of_the_cations": 0.246, "mean_atom_of_the_channel_faces": {"bonds_to_insulator_anions": 2.125, "bonds_to_insulator_cations": 0.125, "bonds_along_the_face": 0.0, "share_with_under_four_bonds": 0.0}, "largest_force_left_ev_angstrom": 0.094, "quench_ps": 13.8, "structure_from_learned_potential": {"lattice_angstrom": [[11.355, 0.0, 0.0], [0.0, 11.355, 0.0], [0.0, 0.0, 35.448]], "sites_fractional": [["Ga", 0.0091, 0.0032, 0.3957], ["In", 0.2288, 0.2224, 0.4025], ["Ga", 0.9958, 0.4984, 0.3986], ["In", 0.2298, 0.7206, 0.4005], ["Ga", 0.5218, 0.0049, 0.3966], ["In", 0.7463, 0.2642, 0.4158], ["Ga", 0.5213, 0.5182, 0.4017], ["In", 0.7646, 0.7382, 0.4067], ["P", 0.1154, 0.368, 0.3611], ["P", 0.3895, 0.1287, 0.3622], ["P", 0.1202, 0.8671, 0.3594], ["P", 0.3888, 0.6251, 0.3614], ["P", 0.621, 0.3739, 0.365], ["P", 0.8838, 0.1389, 0.3638], ["P", 0.6288, 0.8657, 0.3623], ["P", 0.888, 0.6273, 0.3592], ["Ga", 0.9975, 0.2491, 0.3208], ["In", 0.2538, 0.0011, 0.3209], ["Ga", 0.0004, 0.7504, 0.3193], ["In", 0.2503, 0.4974, 0.3213], ["Ga", 0.5033, 0.2552, 0.322], ["In", 0.7566, 0.006, 0.3228], ["Ga", 0.503, 0.7516, 0.3211], ["In", 0.7491, 0.4985, 0.3215], ["P", 0.1144, 0.125, 0.2803], ["P", 0.3856, 0.375, 0.2803], ["P", 0.1144, 0.625, 0.2803], ["P", 0.3856, 0.875, 0.2803], ["P", 0.6144, 0.125, 0.2803], ["P", 0.8856, 0.375, 0.2803], ["P", 0.6144, 0.625, 0.2803], ["P", 0.8856, 0.875, 0.2803], ["Ga", 0.0, 0.0, 0.2402], ["In", 0.25, 0.25, 0.2402], ["Ga", 0.0, 0.5, 0.2402], ["In", 0.25, 0.75, 0.2402], ["Ga", 0.5, 0.0, 0.2402], ["In", 0.75, 0.25, 0.2402], ["Ga", 0.5, 0.5, 0.2402], ["In", 0.75, 0.75, 0.2402], ["P", 0.1144, 0.375, 0.2002], ["P", 0.3856, 0.125, 0.2002], ["P", 0.1144, 0.875, 0.2002], ["P", 0.3856, 0.625, 0.2002], ["P", 0.6144, 0.375, 0.2002], ["P", 0.8856, 0.125, 0.2002], ["P", 0.6144, 0.875, 0.2002], ["P", 0.8856, 0.625, 0.2002], ["Ga", 0.0, 0.25, 0.1602], ["In", 0.25, 0.0, 0.1602], ["Ga", 0.0, 0.75, 0.1602], ["In", 0.25, 0.5, 0.1602], ["Ga", 0.5, 0.25, 0.1602], ["In", 0.75, 0.0, 0.1602], ["Ga", 0.5, 0.75, 0.1602], ["In", 0.75, 0.5, 0.1602], ["P", 0.1144, 0.125, 0.1201], ["P", 0.3856, 0.375, 0.1201], ["P", 0.1144, 0.625, 0.1201], ["P", 0.3856, 0.875, 0.1201], ["P", 0.6144, 0.125, 0.1201], ["P", 0.8856, 0.375, 0.1201], ["P", 0.6144, 0.625, 0.1201], ["P", 0.8856, 0.875, 0.1201], ["Ga", 0.9923, 0.0042, 0.081], ["In", 0.25, 0.2506, 0.0813], ["Ga", 0.9996, 0.5034, 0.0821], ["In", 0.2588, 0.7471, 0.0789], ["Ga", 0.499, 0.9954, 0.0779], ["In", 0.7507, 0.2493, 0.0797], ["Ga", 0.5014, 0.5012, 0.0799], ["In", 0.7478, 0.7563, 0.0775], ["P", 0.1114, 0.3802, 0.0441], ["P", 0.3831, 0.1255, 0.0403], ["P", 0.1233, 0.8906, 0.0459], ["P", 0.3965, 0.6228, 0.0356], ["P", 0.6209, 0.3827, 0.0408], ["P", 0.8784, 0.1248, 0.0373], ["P", 0.6181, 0.8784, 0.0312], ["P", 0.8916, 0.626, 0.0408], ["Ga", 0.9879, 0.2721, 0.0021], ["In", 0.2071, 0.0517, 0.0038], ["Ga", 0.0216, 0.7526, 0.01], ["In", 0.2629, 0.4746, 0.0041], ["Ga", 0.5024, 0.2563, 0.0047], ["In", 0.7245, 0.0437, 0.9907], ["Ga", 0.5409, 0.7161, 0.9934], ["In", 0.7679, 0.4913, 0.9994], ["O", 0.7693, 0.997, 0.9336], ["O", 0.5182, 0.3805, 0.7044], ["Ca", 0.0273, 0.8834, 0.8557], ["O", 0.002, 0.5719, 0.6679], ["O", 0.1613, 0.3724, 0.7024], ["O", 0.5698, 0.6378, 0.7199], ["Ca", 0.7322, 0.2389, 0.5145], ["O", 0.5123, 0.8666, 0.6749], ["O", 0.5952, 0.8069, 0.5094], ["Ca", 0.2058, 0.8329, 0.7771], ["O", 0.4513, 0.7573, 0.8629], ["O", 0.1075, 0.852, 0.7227], ["Ca", 0.6817, 0.2787, 0.8202], ["O", 0.59, 0.5378, 0.8435], ["O", 0.3296, 0.2364, 0.9079], ["O", 0.0773, 0.1297, 0.5111], ["O", 0.6384, 0.0566, 0.5093], ["Ca", 0.5637, 0.5798, 0.9099], ["O", 0.393, 0.1117, 0.8122], ["O", 0.5306, 0.2786, 0.5244], ["O", 0.5896, 0.9585, 0.578], ["Ca", 0.1563, 0.1891, 0.7064], ["O", 0.6447, 0.1086, 0.7871], ["O", 0.7859, 0.6065, 0.6209], ["Nb", 0.9553, 0.3884, 0.5551], ["Ca", 0.2444, 0.2545, 0.5169], ["O", 0.8476, 0.9759, 0.5162], ["Ca", 0.2166, 0.4956, 0.7443], ["O", 0.9204, 0.9054, 0.426], ["Ca", 0.7606, 0.5195, 0.4667], ["O", 0.6666, 0.6303, 0.9707], ["O", 0.5906, 0.1588, 0.9739], ["O", 0.8841, 0.0216, 0.8464], ["Nb", 0.0468, 0.6062, 0.8113], ["O", 0.1533, 0.1418, 0.7697], ["Ca", 0.9494, 0.9679, 0.693], ["Ca", 0.5379, 0.9236, 0.7976], ["O", 0.6337, 0.1024, 0.4199], ["Ca", 0.4015, 0.7391, 0.7084], ["Nb", 0.2335, 0.1136, 0.8152], ["O", 0.0053, 0.7686, 0.804], ["O", 0.1858, 0.9605, 0.8261], ["Ca", 0.1653, 0.464, 0.6501], ["O", 0.8019, 0.2262, 0.732], ["O", 0.6799, 0.7746, 0.8092], ["O", 0.8316, 0.6982, 0.4594], ["O", 0.7837, 0.4798, 0.6947], ["O", 0.3219, 0.3588, 0.6303], ["Ca", 0.5312, 0.1596, 0.9126], ["Ca", 0.6796, 0.2918, 0.6808], ["Ca", 0.7773, 0.0085, 0.4547], ["Nb", 0.3767, 0.2102, 0.6347], ["O", 0.2198, 0.4576, 0.948], ["O", 0.7025, 0.1702, 0.8775], ["O", 0.0122, 0.9861, 0.9108], ["O", 0.8918, 0.2375, 0.56], ["O", 0.3234, 0.1193, 0.6768], ["Ca", 0.4828, 0.7563, 0.4582], ["Ca", 0.8405, 0.8198, 0.7685], ["O", 0.4408, 0.9794, 0.903], ["O", 0.1446, 0.2057, 0.8494], ["O", 0.8306, 0.4713, 0.5329], ["Nb", 0.7213, 0.0805, 0.7421], ["O", 0.4363, 0.4804, 0.4453], ["O", 0.1221, 0.0834, 0.425], ["Nb", 0.3908, 0.8294, 0.905], ["Ca", 0.6839, 0.7758, 0.6932], ["O", 0.1018, 0.5973, 0.4255], ["O", 0.6612, 0.4283, 0.7733], ["O", 0.3514, 0.5177, 0.8895], ["O", 0.0691, 0.8206, 0.6469], ["Ca", 0.6151, 0.0013, 0.6401], ["O", 0.9479, 0.8571, 0.9752], ["O", 0.8738, 0.297, 0.812], ["O", 0.9977, 0.7552, 0.9051], ["O", 0.7813, 0.8004, 0.5624], ["O", 0.279, 0.7534, 0.4554], ["O", 0.0349, 0.5012, 0.7718], ["Nb", 0.8626, 0.4912, 0.6493], ["Ca", 0.4738, 0.1067, 0.5546], ["Ca", 0.4512, 0.0092, 0.714], ["Nb", 0.7152, 0.6405, 0.8364], ["O", 0.8998, 0.4125, 0.4306], ["O", 0.3501, 0.092, 0.5058], ["Ca", 0.1685, 0.9993, 0.6257], ["O", 0.2158, 0.3047, 0.4539], ["Nb", 0.6798, 0.9106, 0.5369], ["O", 0.3496, 0.4324, 0.5129], ["Nb", 0.5458, 0.4876, 0.7412], ["O", 0.3905, 0.8704, 0.7563], ["O", 0.8102, 0.9676, 0.646], ["O", 0.4067, 0.5099, 0.7687], ["O", 0.6187, 0.6277, 0.4251], ["O", 0.0501, 0.1024, 0.6605], ["Ca", 0.9556, 0.1313, 0.7944], ["O", 0.8535, 0.5811, 0.8146], ["O", 0.0146, 0.9876, 0.583], ["O", 0.5925, 0.5418, 0.514], ["O", 0.8976, 0.7612, 0.706], ["O", 0.0639, 0.5314, 0.8579], ["Ca", 0.2443, 0.4987, 0.4634], ["O", 0.2114, 0.6448, 0.6987], ["Ca", 0.1552, 0.6049, 0.912], ["O", 0.9416, 0.2133, 0.9024], ["O", 0.0068, 0.4463, 0.6022], ["O", 0.2088, 0.6407, 0.8014], ["Ca", 0.895, 0.8259, 0.6117], ["O", 0.8797, 0.0093, 0.7515], ["Nb", 0.84, 0.0916, 0.8924], ["O", 0.6205, 0.107, 0.6995], ["Ca", 0.0109, 0.7599, 0.4596], ["O", 0.4451, 0.9512, 0.4393], ["Ca", 0.9055, 0.1468, 0.6197], ["O", 0.6379, 0.3488, 0.4631], ["O", 0.1033, 0.1823, 0.9789], ["Ca", 0.808, 0.7866, 0.9342], ["O", 0.2255, 0.7976, 0.9024], ["O", 0.6712, 0.9108, 0.7421], ["Ca", 0.7149, 0.617, 0.5584], ["Ca", 0.2537, 0.9651, 0.4687], ["O", 0.5375, 0.1896, 0.6257], ["O", 0.3084, 0.1233, 0.5956], ["Ca", 0.3908, 0.5872, 0.8302], ["O", 0.0712, 0.3808, 0.5191], ["Ca", 0.9949, 0.3433, 0.8573], ["O", 0.4681, 0.7455, 0.9457], ["Nb", 0.006, 0.9984, 0.5296], ["O", 0.7315, 0.6808, 0.8868], ["O", 0.0899, 0.8807, 0.5064], ["Nb", 0.5049, 0.4197, 0.4953], ["Nb", 0.3626, 0.3854, 0.924], ["Ca", 0.0168, 0.257, 0.4611], ["O", 0.209, 0.9671, 0.9522], ["Nb", 0.0628, 0.7288, 0.6903], ["Ca", 0.1405, 0.1424, 0.9168], ["O", 0.8342, 0.1899, 0.4628], ["O", 0.8252, 0.3322, 0.6373], ["O", 0.3897, 0.3505, 0.9815], ["O", 0.8862, 0.3718, 0.9786], ["Nb", 0.0814, 0.8574, 0.9397], ["Ca", 0.5031, 0.1306, 0.4683], ["O", 0.5268, 0.3828, 0.921], ["O", 0.1263, 0.7123, 0.9713], ["Ca", 0.8558, 0.4131, 0.7574]]}, "structure_after_r2scan": {"lattice_angstrom": [[11.355, 0.0, 0.0], [0.0, 11.355, 0.0], [0.0, 0.0, 35.448]], "sites_fractional": [["Ga", 0.005, 0.0024, 0.395], ["In", 0.2243, 0.2206, 0.402], ["Ga", 0.9906, 0.495, 0.398], ["In", 0.2236, 0.7172, 0.3993], ["Ga", 0.5179, 0.0052, 0.3955], ["In", 0.7416, 0.2612, 0.4159], ["Ga", 0.5174, 0.5143, 0.4008], ["In", 0.759, 0.7345, 0.4052], ["P", 0.112, 0.3661, 0.3605], ["P", 0.3869, 0.1303, 0.3617], ["P", 0.1171, 0.8666, 0.3587], ["P", 0.3861, 0.6243, 0.3608], ["P", 0.6182, 0.3704, 0.3645], ["P", 0.8813, 0.1397, 0.3635], ["P", 0.6255, 0.8647, 0.3616], ["P", 0.8857, 0.6259, 0.3583], ["Ga", 0.9959, 0.2476, 0.3202], ["In", 0.2528, 0.0003, 0.321], ["Ga", 0.9991, 0.7492, 0.3189], ["In", 0.2483, 0.4956, 0.3212], ["Ga", 0.5019, 0.2541, 0.3214], ["In", 0.7554, 0.0049, 0.3228], ["Ga", 0.5012, 0.7502, 0.3207], ["In", 0.7467, 0.4959, 0.3215], ["P", 0.1144, 0.125, 0.2803], ["P", 0.3856, 0.375, 0.2803], ["P", 0.1144, 0.625, 0.2803], ["P", 0.3856, 0.875, 0.2803], ["P", 0.6144, 0.125, 0.2803], ["P", 0.8856, 0.375, 0.2803], ["P", 0.6144, 0.625, 0.2803], ["P", 0.8856, 0.875, 0.2803], ["Ga", 0.0, 0.0, 0.2402], ["In", 0.25, 0.25, 0.2402], ["Ga", 0.0, 0.5, 0.2402], ["In", 0.25, 0.75, 0.2402], ["Ga", 0.5, 0.0, 0.2402], ["In", 0.75, 0.25, 0.2402], ["Ga", 0.5, 0.5, 0.2402], ["In", 0.75, 0.75, 0.2402], ["P", 0.1144, 0.375, 0.2002], ["P", 0.3856, 0.125, 0.2002], ["P", 0.1144, 0.875, 0.2002], ["P", 0.3856, 0.625, 0.2002], ["P", 0.6144, 0.375, 0.2002], ["P", 0.8856, 0.125, 0.2002], ["P", 0.6144, 0.875, 0.2002], ["P", 0.8856, 0.625, 0.2002], ["Ga", 0.0, 0.25, 0.1602], ["In", 0.25, 0.0, 0.1602], ["Ga", 0.0, 0.75, 0.1602], ["In", 0.25, 0.5, 0.1602], ["Ga", 0.5, 0.25, 0.1602], ["In", 0.75, 0.0, 0.1602], ["Ga", 0.5, 0.75, 0.1602], ["In", 0.75, 0.5, 0.1602], ["P", 0.1144, 0.125, 0.1201], ["P", 0.3856, 0.375, 0.1201], ["P", 0.1144, 0.625, 0.1201], ["P", 0.3856, 0.875, 0.1201], ["P", 0.6144, 0.125, 0.1201], ["P", 0.8856, 0.375, 0.1201], ["P", 0.6144, 0.625, 0.1201], ["P", 0.8856, 0.875, 0.1201], ["Ga", 0.9915, 0.0047, 0.0809], ["In", 0.2495, 0.2503, 0.0811], ["Ga", 0.9992, 0.5023, 0.0823], ["In", 0.2585, 0.7472, 0.0789], ["Ga", 0.497, 0.9953, 0.0774], ["In", 0.7505, 0.2487, 0.0796], ["Ga", 0.5004, 0.5013, 0.0796], ["In", 0.7456, 0.7566, 0.0775], ["P", 0.1075, 0.377, 0.0436], ["P", 0.3792, 0.1234, 0.039], ["P", 0.1206, 0.8885, 0.0457], ["P", 0.393, 0.6206, 0.0346], ["P", 0.6173, 0.3798, 0.0402], ["P", 0.8756, 0.1225, 0.0363], ["P", 0.6128, 0.8739, 0.0301], ["P", 0.8869, 0.6224, 0.0411], ["Ga", 0.9836, 0.2704, 0.001], ["In", 0.201, 0.0488, 0.0026], ["Ga", 0.0164, 0.7496, 0.0111], ["In", 0.2587, 0.4715, 0.0034], ["Ga", 0.4993, 0.2539, 0.0033], ["In", 0.7188, 0.0379, 0.9906], ["Ga", 0.5343, 0.711, 0.9912], ["In", 0.7648, 0.487, 0.999], ["O", 0.7592, 0.982, 0.9337], ["O", 0.498, 0.3481, 0.7047], ["Ca", 0.0113, 0.8627, 0.8562], ["O", 0.9892, 0.5461, 0.6678], ["O", 0.1413, 0.3441, 0.7032], ["O", 0.5547, 0.5996, 0.7228], ["Ca", 0.7242, 0.2351, 0.5142], ["O", 0.5004, 0.8249, 0.6743], ["O", 0.5901, 0.8073, 0.5039], ["Ca", 0.185, 0.8132, 0.7756], ["O", 0.4255, 0.7642, 0.8573], ["O", 0.1001, 0.8311, 0.7187], ["Ca", 0.6646, 0.2284, 0.8166], ["O", 0.5678, 0.5456, 0.8407], ["O", 0.3112, 0.2307, 0.9064], ["O", 0.0717, 0.1235, 0.5087], ["O", 0.6345, 0.0507, 0.5104], ["Ca", 0.555, 0.5676, 0.9095], ["O", 0.3816, 0.0892, 0.8165], ["O", 0.5199, 0.2696, 0.5217], ["O", 0.577, 0.9406, 0.5766], ["Ca", 0.1488, 0.16, 0.7067], ["O", 0.6226, 0.0582, 0.783], ["O", 0.7611, 0.5816, 0.625], ["Nb", 0.9459, 0.3714, 0.5558], ["Ca", 0.2385, 0.2499, 0.515], ["O", 0.842, 0.9617, 0.517], ["Ca", 0.192, 0.4684, 0.7454], ["O", 0.9149, 0.9058, 0.4249], ["Ca", 0.7546, 0.519, 0.4669], ["O", 0.6606, 0.6248, 0.969], ["O", 0.5869, 0.1554, 0.9725], ["O", 0.8695, 0.0003, 0.8463], ["Nb", 0.0243, 0.588, 0.8105], ["O", 0.149, 0.1158, 0.7697], ["Ca", 0.9316, 0.9424, 0.692], ["Ca", 0.4936, 0.9057, 0.8078], ["O", 0.6298, 0.099, 0.4201], ["Ca", 0.3889, 0.7049, 0.7106], ["Nb", 0.2209, 0.092, 0.8164], ["O", 0.9935, 0.7533, 0.8026], ["O", 0.1704, 0.9395, 0.8261], ["Ca", 0.1547, 0.4394, 0.6517], ["O", 0.7816, 0.1937, 0.7291], ["O", 0.6622, 0.7773, 0.8081], ["O", 0.8264, 0.6968, 0.4578], ["O", 0.7696, 0.4556, 0.6964], ["O", 0.3098, 0.3318, 0.6317], ["Ca", 0.5172, 0.1518, 0.9126], ["Ca", 0.6594, 0.2612, 0.6794], ["Ca", 0.7715, 0.002, 0.4552], ["Nb", 0.3677, 0.1841, 0.6356], ["O", 0.2098, 0.4511, 0.9478], ["O", 0.685, 0.1448, 0.8762], ["O", 0.9983, 0.9733, 0.91], ["O", 0.8853, 0.2192, 0.5591], ["O", 0.3141, 0.0865, 0.6761], ["Ca", 0.4756, 0.7553, 0.4543], ["Ca", 0.8281, 0.7944, 0.7659], ["O", 0.4225, 0.972, 0.9025], ["O", 0.1254, 0.187, 0.8476], ["O", 0.8199, 0.4549, 0.5343], ["Nb", 0.7085, 0.0431, 0.7388], ["O", 0.4315, 0.4743, 0.4441], ["O", 0.1187, 0.0818, 0.424], ["Nb", 0.3756, 0.8216, 0.9035], ["Ca", 0.6745, 0.7169, 0.6884], ["O", 0.0967, 0.5945, 0.4243], ["O", 0.6385, 0.3848, 0.7742], ["O", 0.3372, 0.512, 0.8886], ["O", 0.0614, 0.7921, 0.6428], ["Ca", 0.6072, 0.9687, 0.64], ["O", 0.9392, 0.8505, 0.9759], ["O", 0.8559, 0.2657, 0.8102], ["O", 0.9844, 0.742, 0.9065], ["O", 0.7659, 0.7802, 0.5619], ["O", 0.2728, 0.7491, 0.4541], ["O", 0.0093, 0.4749, 0.7734], ["Nb", 0.8475, 0.4672, 0.6509], ["Ca", 0.467, 0.0958, 0.5544], ["Ca", 0.4402, 0.9712, 0.7131], ["Nb", 0.6957, 0.6439, 0.8354], ["O", 0.8932, 0.4102, 0.4299], ["O", 0.3434, 0.0849, 0.5051], ["Ca", 0.1641, 0.9745, 0.6268], ["O", 0.2081, 0.3045, 0.4532], ["Nb", 0.6721, 0.8986, 0.536], ["O", 0.3427, 0.4289, 0.5115], ["Nb", 0.5234, 0.4497, 0.7432], ["O", 0.3764, 0.8424, 0.7581], ["O", 0.8061, 0.9593, 0.6404], ["O", 0.3828, 0.4759, 0.7696], ["O", 0.6148, 0.6233, 0.4238], ["O", 0.0422, 0.0748, 0.6611], ["Ca", 0.9479, 0.1029, 0.795], ["O", 0.8305, 0.5818, 0.8115], ["O", 0.0151, 0.9764, 0.5814], ["O", 0.5859, 0.5345, 0.5145], ["O", 0.8919, 0.7339, 0.7037], ["O", 0.0403, 0.5173, 0.8576], ["Ca", 0.2402, 0.4991, 0.4622], ["O", 0.198, 0.6154, 0.6983], ["Ca", 0.1366, 0.5944, 0.9123], ["O", 0.9235, 0.199, 0.9008], ["O", 0.9933, 0.4236, 0.6037], ["O", 0.1868, 0.6182, 0.799], ["Ca", 0.8946, 0.8235, 0.6064], ["O", 0.8725, 0.9859, 0.7521], ["Nb", 0.8263, 0.0725, 0.8919], ["O", 0.6023, 0.0755, 0.6975], ["Ca", 0.0049, 0.758, 0.4574], ["O", 0.4374, 0.9488, 0.4371], ["Ca", 0.9016, 0.1305, 0.6201], ["O", 0.634, 0.3483, 0.4624], ["O", 0.0973, 0.1791, 0.9774], ["Ca", 0.7971, 0.7716, 0.9363], ["O", 0.211, 0.7873, 0.9023], ["O", 0.6901, 0.877, 0.727], ["Ca", 0.7019, 0.5959, 0.5621], ["Ca", 0.2466, 0.961, 0.4673], ["O", 0.5278, 0.1664, 0.6255], ["O", 0.3013, 0.1003, 0.5959], ["Ca", 0.3698, 0.5768, 0.8289], ["O", 0.0634, 0.3703, 0.5205], ["Ca", 0.9745, 0.3252, 0.8549], ["O", 0.4603, 0.7357, 0.9423], ["Nb", 0.0013, 0.9932, 0.5284], ["O", 0.7169, 0.6783, 0.886], ["O", 0.0835, 0.8762, 0.5046], ["Nb", 0.4982, 0.4148, 0.4941], ["Nb", 0.3494, 0.3781, 0.9229], ["Ca", 0.0097, 0.2543, 0.4605], ["O", 0.1967, 0.9613, 0.9508], ["Nb", 0.0532, 0.7049, 0.6874], ["Ca", 0.1238, 0.1334, 0.9161], ["O", 0.828, 0.185, 0.4631], ["O", 0.81, 0.3099, 0.6377], ["O", 0.387, 0.3496, 0.9796], ["O", 0.8831, 0.37, 0.9765], ["Nb", 0.0707, 0.8491, 0.9402], ["Ca", 0.4982, 0.1221, 0.4689], ["O", 0.5136, 0.3714, 0.9171], ["O", 0.1181, 0.706, 0.9717], ["Ca", 0.8345, 0.3785, 0.7564]]}, "definitions": "The barrier for holes is the channel's valence edge less the insulator's, and that for electrons is the insulator's conduction edge less the channel's. By our own rule, the glass's valence edge passes over one filled level for every 20 anions, which in oxides usually puts it 0.2 to 0.7 eV under the highest, and with nitrogen can put it further. Its conduction edge passes over up to as many empty levels that are spread over fewer than ten atoms.", "run_times": ["r²SCAN and HSE06 on the channel's crystal in our DFT code (8 atoms): 85 s on 16 vCPUs (Intel Xeon).", "melt, quench and vibrations of the glass with PET-MAD, 6 runs (98 atoms): 1,419 to 2,240 s each on 4 vCPUs (AMD EPYC).", "r²SCAN relaxation of the glass in our DFT code, 6 runs (98 atoms): 132 to 799 s each on 16 vCPUs (AMD EPYC, Intel Xeon).", "levels of the glass in our DFT code, once with HSE06 and twice with dielectric-dependent PBE0, 6 runs (98 atoms): 258 to 812 s each on 16 vCPUs (AMD EPYC, Intel Xeon).", "melt and quench of the insulator on the channel with PET-MAD, 10 runs (232 atoms): 438 to 1,785 s each on 16 vCPUs (AMD EPYC, Intel Xeon).", "r²SCAN relaxation of the stack in our DFT code, 10 runs (232 atoms): 177 to 424 s each on 16 vCPUs (AMD EPYC, Intel Xeon)."]}